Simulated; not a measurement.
{"formula": "C13H14N4OS", "space_group": "P2_1", "property": "electric field gradients and quadrupole couplings", "method": {"name": "r²SCAN+rVV10", "program": "dft", "known_error": "In our tests on 74 crystals, 83 quadrupole couplings of various elements lay typically 10% from the measured ones, and within 25% four times in five, though small ones can be far off."}, "notes": ["The gradients are for atoms at rest. Vzz is the tensor's principal value of largest size. A coupling is the size of eQVzz/h, for the isotope's tabulated quadrupole moment Q (Stone, IAEA, INDC(NDS)-0833, 2021). A site's number counts its element's sites in the structure's order.", "Our tests had no ²H, and no ¹⁴N in a molecule. Where water or a CH₃, NH₃ or NH₄ group turns, a measured coupling is an average, and can be far smaller.", "The remaining notes are on the crystal's structure and ground state.", "In a crystal of molecules, the gap in r²SCAN+rVV10 was typically 35 to 45% narrower than by G₀W₀ in our tests."], "caution": "Some of these results are doubtful; see the notes after them.", "values": {"sites": {"C1": {"Vzz_1e21_V_per_m2": 2.98, "asymmetry": 0.47}, "C2": {"Vzz_1e21_V_per_m2": 2.93, "asymmetry": 0.5}, "C3": {"Vzz_1e21_V_per_m2": 2.96, "asymmetry": 0.48}, "C4": {"Vzz_1e21_V_per_m2": -1.78, "asymmetry": 0.82}, "C5": {"Vzz_1e21_V_per_m2": -2.67, "asymmetry": 0.1}, "C6": {"Vzz_1e21_V_per_m2": 3.95, "asymmetry": 0.48}, "C7": {"Vzz_1e21_V_per_m2": 2.0, "asymmetry": 0.29}, "C8": {"Vzz_1e21_V_per_m2": 2.74, "asymmetry": 0.22}, "C9": {"Vzz_1e21_V_per_m2": 2.87, "asymmetry": 0.47}, "C10": {"Vzz_1e21_V_per_m2": 3.79, "asymmetry": 0.48}, "C11": {"Vzz_1e21_V_per_m2": 3.1, "asymmetry": 0.41}, "C12": {"Vzz_1e21_V_per_m2": 2.29, "asymmetry": 0.17}, "C13": {"Vzz_1e21_V_per_m2": 2.03, "asymmetry": 0.12}, "H1": {"Vzz_1e21_V_per_m2": 2.75, "asymmetry": 0.04, "isotope": "2H", "quadrupole_coupling_size_MHz": 0.19, "highest_NQR_line_MHz": 0.144}, "H2": {"Vzz_1e21_V_per_m2": 2.59, "asymmetry": 0.05, "isotope": "2H", "quadrupole_coupling_size_MHz": 0.179, "highest_NQR_line_MHz": 0.137}, "H3": {"Vzz_1e21_V_per_m2": 2.76, "asymmetry": 0.06, "isotope": "2H", "quadrupole_coupling_size_MHz": 0.191, "highest_NQR_line_MHz": 0.146}, "H4": {"Vzz_1e21_V_per_m2": 2.63, "asymmetry": 0.04, "isotope": "2H", "quadrupole_coupling_size_MHz": 0.182, "highest_NQR_line_MHz": 0.138}, "H5": {"Vzz_1e21_V_per_m2": 2.76, "asymmetry": 0.06, "isotope": "2H", "quadrupole_coupling_size_MHz": 0.191, "highest_NQR_line_MHz": 0.146}, "H6": {"Vzz_1e21_V_per_m2": 2.78, "asymmetry": 0.08, "isotope": "2H", "quadrupole_coupling_size_MHz": 0.192, "highest_NQR_line_MHz": 0.148}, "H7": {"Vzz_1e21_V_per_m2": 2.78, "asymmetry": 0.06, "isotope": "2H", "quadrupole_coupling_size_MHz": 0.192, "highest_NQR_line_MHz": 0.147}, "H8": {"Vzz_1e21_V_per_m2": 2.63, "asymmetry": 0.07, "isotope": "2H", "quadrupole_coupling_size_MHz": 0.182, "highest_NQR_line_MHz": 0.139}, "H9": {"Vzz_1e21_V_per_m2": 2.92, "asymmetry": 0.07, "isotope": "2H", "quadrupole_coupling_size_MHz": 0.202, "highest_NQR_line_MHz": 0.155}, "H10": {"Vzz_1e21_V_per_m2": 2.72, "asymmetry": 0.07, "isotope": "2H", "quadrupole_coupling_size_MHz": 0.188, "highest_NQR_line_MHz": 0.144}, "H11": {"Vzz_1e21_V_per_m2": 2.9, "asymmetry": 0.06, "isotope": "2H", "quadrupole_coupling_size_MHz": 0.201, "highest_NQR_line_MHz": 0.153}, "H12": {"Vzz_1e21_V_per_m2": 2.66, "asymmetry": 0.04, "isotope": "2H", "quadrupole_coupling_size_MHz": 0.183, "highest_NQR_line_MHz": 0.139}, "H13": {"Vzz_1e21_V_per_m2": 2.95, "asymmetry": 0.05, "isotope": "2H", "quadrupole_coupling_size_MHz": 0.204, "highest_NQR_line_MHz": 0.156}, "H14": {"Vzz_1e21_V_per_m2": 2.75, "asymmetry": 0.04, "isotope": "2H", "quadrupole_coupling_size_MHz": 0.19, "highest_NQR_line_MHz": 0.145}, "O": {"Vzz_1e21_V_per_m2": -14.8, "asymmetry": 0.33, "isotope": "17O", "quadrupole_coupling_size_MHz": 9.13, "highest_NQR_line_MHz": 2.68}, "N1": {"Vzz_1e21_V_per_m2": -8.84, "asymmetry": 0.04, "Vzz_axis": "at 83° to its shortest bond (to C)", "isotope": "14N", "quadrupole_coupling_size_MHz": 4.37, "highest_NQR_line_MHz": 3.32}, "N2": {"Vzz_1e21_V_per_m2": -8.52, "asymmetry": 0.06, "Vzz_axis": "at 56° to its shortest bond (to C)", "isotope": "14N", "quadrupole_coupling_size_MHz": 4.21, "highest_NQR_line_MHz": 3.22}, "N3": {"Vzz_1e21_V_per_m2": -9.8, "asymmetry": 0.08, "Vzz_axis": "at 85° to its shortest bond (to C)", "isotope": "14N", "quadrupole_coupling_size_MHz": 4.84, "highest_NQR_line_MHz": 3.73}, "N4": {"Vzz_1e21_V_per_m2": -8.43, "asymmetry": 0.09, "Vzz_axis": "at 56° to its shortest bond (to C)", "isotope": "14N", "quadrupole_coupling_size_MHz": 4.17, "highest_NQR_line_MHz": 3.22}, "S": {"Vzz_1e21_V_per_m2": 15.8, "asymmetry": 0.43, "isotope": "33S", "quadrupole_coupling_size_MHz": 26.5, "highest_NQR_line_MHz": 13.7}}}, "structure": {"cell": {"a": 6.167, "b": 7.481, "c": 13.573, "beta": 101.7}, "sites": [["C", "2a", 0.012, 0, 0.4617], ["C", "2a", 0.0272, 0.9799, 0.2158], ["C", "2a", 0.0351, 0.8615, 0.3821], ["C", "2a", 0.1417, 0.0342, 0.1358], ["C", "2a", 0.2189, 0.1658, 0.9796], ["C", "2a", 0.3278, 0.892, 0.7523], ["C", "2a", 0.3378, 0.0207, 0.6014], ["C", "2a", 0.3444, 0.9842, 0.1175], ["C", "2a", 0.3447, 0.1463, 0.4339], ["C", "2a", 0.3477, 0.5287, 0.2771], ["C", "2a", 0.3676, 0.0111, 0.352], ["C", "2a", 0.3887, 0.06, 0.0285], ["C", "2a", 0.4526, 0.4387, 0.2106], ["H", "2a", 0.0648, 0.4429, 0.4801], ["H", "2a", 0.0887, 0.6119, 0.5744], ["H", "2a", 0.1265, 0.3153, 0.6572], ["H", "2a", 0.1336, 0.7479, 0.4169], ["H", "2a", 0.1743, 0.5674, 0.2556], ["H", "2a", 0.2119, 0.2447, 0.9121], ["H", "2a", 0.2346, 0.8184, 0.7989], ["H", "2a", 0.2469, 0.26, 0.3987], ["H", "2a", 0.3677, 0.4032, 0.1355], ["H", "2a", 0.4387, 0.0767, 0.2946], ["H", "2a", 0.4581, 0.8966, 0.1659], ["H", "2a", 0.4759, 0.9009, 0.3843], ["H", "2a", 0.4589, 0.5387, 0.9974], ["H", "2a", 0.5071, 0.193, 0.472], ["O", "2a", 0.1773, 0.4651, 0.803], ["N", "2a", 0.1499, 0.9381, 0.308], ["N", "2a", 0.2209, 0.9304, 0.6594], ["N", "2a", 0.2302, 0.0687, 0.5072], ["N", "2a", 0.4485, 0.5705, 0.3704], ["S", "2a", 0.0033, 0.1712, 0.0411]], "relaxed_in": "r²SCAN+rVV10", "starting_structure": "a measured one from the Crystallography Open Database"}, "ground_state": {"method": "r²SCAN+rVV10", "program": "dft", "energy_above_hull_meV_per_atom": 216, "magnetic_order": "none"}, "notes_on_the_results": {"notes": ["By Löwdin's projections, N1's p orbital along the axis of Vzz holds 1.59 electrons, and the two across it 1.17 each on average; N2's p orbital along the axis of Vzz holds 1.61 electrons, and the two across it 1.18 each on average; N3's p orbital along the axis of Vzz holds 1.62 electrons, and the two across it 1.16 each on average. These counts move charge from anions to cations, so they compare only between sites with like neighbours, and to about 0.03 electron. In our tests such counts followed large changes of a gradient, but not always those of about 10%.", "Where the asymmetry is near 1, Vzz's sign and axis say little."]}, "run_times": {"this_property": ["r²SCAN+rVV10 single point with electric field gradients (66 atoms, 75 k-points): 31 s on 16 vCPUs (AMD EPYC).", "r²SCAN+rVV10 single point (66 atoms, 75 k-points): 29 s on 16 vCPUs (AMD EPYC).", "Together these used 16 vCPU-minutes."]}}